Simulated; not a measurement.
{"property": "XPS core-level shifts at a defect", "host": "rhombohedral LaAlO₃", "formula": "LaAlO3", "space_group": "R-3c", "defect": "Mg on a site of Al next to N on a site of O", "symbol": "Mg_Al–N_O(+2)", "charge": 2, "series": ["Core-level shifts of Mg in rhombohedral LaAlO₃", "Core-level shifts of N in rhombohedral LaAlO₃", "Core-level shifts of the host's atoms around a guest on a site of Al next to N on a site of O in rhombohedral LaAlO₃"], "method": "Every value is calculated by DFT, and not measured, in the plane-wave PAW program VASP 6.6.1. The cell has 160 sites, on a lattice from r²SCAN in our DFT code, with one mean-value k-point, a cutoff of 410 eV and the PAW files Al_GW, La, Mg_GW, N and O. The start is the lowest state of this charge in an earlier search of many sites, shapes and spins, in r²SCAN and HSE06. Its relaxation is in the meta-GGA r²SCAN, as a closed shell. That state's bonds, charges and core levels are used to choose at most three atoms, within 5.5 Å of the defect. On that structure, r²SCAN, the screened hybrid HSE06 and the GGA PBEsol give each one's binding energy as the difference of two total energies (ΔSCF), without and with a whole core hole. Its electron leaves the cell, the valence electrons relax, and the atoms and the other core electrons are held. The hole has no spin, and there is no spin–orbit coupling. Such an energy holds a constant of the PAW file, so only its shift is given, from a reference in the same supercell. Our own code aligns each cell with the perfect one by its far atoms' core levels, and takes out the potential of a charged defect's images, as Kumagai and Oba's point charges (Phys. Rev. B 89, 195205) in the crystal's calculated static permittivity. Bader charges are from critic2, with the smooth valence density summed in the whole density's basins, so they can differ from all-electron ones. The warm-ups start from neutral atoms' density, which in a charged cell draws a harmless warning from VASP's mixer (BRMIX).", "definitions": "A positive shift is to a higher binding energy. It's that between two peaks of one sample, with one Fermi level, in the limit of few defects. A defect that moves the Fermi level also moves all the peaks together, which isn't counted. A charged defect's own potential is counted, with no screening by free carriers or by a nearby defect of the other sign. The initial-state part is from the Kohn–Sham core level in the ground state, and the screening part is the rest, which is negative where the electrons screen the hole better than at the reference. The final state is the one that an SCF with a closed shell reached, and there are no satellites, widths or intensities. Few atoms lie beside a dilute defect, so a shift doesn't show that its peak could be seen. A small v is a vacancy.", "lab_check": "This method missed its lab check, whose mark was a mean miss of 25%. On 36 shifts of a host's atom with one or two known bonds changed, r²SCAN's mean miss was 0.63 eV, or 56% of the measured shifts' mean size (59% in HSE06 and 52% in PBEsol). Of the 34 that were measured at 0.3 eV or more, it gave 33 the right sign and 1 almost no shift, but it gave the smaller shift of Si–H in silicon the wrong sign. All are lines of O, C, Si, Ge or As, so no metal's line was checked, and none was measured at a lone defect in a bulk crystal. They are of the same bond at a surface, at an interface or in a film, where its strain, screening and charge differ. Our shift was too large in 13 of the 14 where our defect was charged (mostly O–H), and too small in 15 of the 22 where it was neutral. On 6 shifts between two forms of a guest, mostly in heavily doped or implanted samples, r²SCAN's mean miss was 2.55 eV (89%), with every sign right. Most of that miss is from two shifts in SiO₂ between forms of opposite charge, which it made about 2.5 times too large.", "known_error": "In our tests in r²SCAN, a cell about twice as large moved 35 shifts at 16 charged defects by a mean 0.02 eV (1.5% of their mean size) and at most 0.08, and 12 shifts at 6 neutral ones by a mean 0.04 eV (6%) and at most 0.15, at a deep defect in silicon. A cutoff of 600 eV with harder PAW files for the light elements moved 20 shifts by a mean 0.01 eV (0.7%). Like atoms' core levels in the perfect cells differ by up to 0.04 eV, and mostly by under 0.01, so a shift of under 0.1 eV means little. Searching 61 defects again, with three times the random moves, found a lower state at 7 of their 183 stable charges (4%).", "notes": ["In our test on one pair of gas molecules, the frozen core of this PAW file for Mg made the Mg 2p shift 13% larger than all-electron ΔSCF's in PySCF.", "In our tests on a few gas molecules, the frozen core of this PAW file for Al put two Al 2p shifts a mean 0.15 eV (12%) off all-electron ΔSCF's in PySCF."], "lines": [{"line": "Mg 2p", "atom": "Mg1", "which": "the defect's own Mg", "neighbours_in_r²SCAN": "5 O at 1.93 to 1.99 Å", "Bader_charge_in_r²SCAN_e": 1.65, "against": "the line of Mg_Al(-1) in the same crystal", "shift_eV": {"r²SCAN": 0.77, "HSE06": 0.8, "PBEsol": 0.75}, "agreement_between_methods": "The three methods agree on the sign. They span 0.05 eV, or 6% of their mean size.", "parts_in_r²SCAN_eV": {"initial_state": 0.76, "screening": 0.01}, "alignment_and_images_included_in_r²SCAN_eV": 0.38, "reference_sites_in_r²SCAN": [{"neighbours": "6 O at 2.00 Å", "Bader_charge_e": 1.66}]}, {"line": "N 1s", "atom": "N2", "which": "the defect's own N", "neighbours_in_r²SCAN": "2 O at 1.46 to 1.51 Å, 1 Al at 1.84 Å and 2 La at 2.42 to 2.66 Å", "Bader_charge_in_r²SCAN_e": -0.45, "against": "the line of N_O(-1) in the same crystal", "shift_eV": {"r²SCAN": 6.75, "HSE06": 6.88, "PBEsol": 6.35}, "agreement_between_methods": "The three methods agree on the sign. They span 0.53 eV, or 8% of their mean size.", "parts_in_r²SCAN_eV": {"initial_state": 6.08, "screening": 0.67}, "alignment_and_images_included_in_r²SCAN_eV": 0.34, "reference_sites_in_r²SCAN": [{"neighbours": "2 Al at 1.90 Å and 4 La at 2.46 to 2.76 Å", "Bader_charge_e": -2.02}]}, {"line": "Al 2p", "atom": "Al5", "which": "the Al whose bonds the defect changes most, or one of several such, which is on or near a site of its own, 1.8 Å from the nearest part of the defect", "neighbours_in_r²SCAN": "4 O at 1.72 to 1.96 Å and 1 N at 1.84 Å", "Bader_charge_in_r²SCAN_e": 2.47, "against": "the line of Al in the perfect crystal", "shift_eV": {"r²SCAN": 0.18, "HSE06": 0.22, "PBEsol": 0.16}, "agreement_between_methods": "The three methods agree on the sign. They span 0.06 eV, or 32% of their mean size.", "parts_in_r²SCAN_eV": {"initial_state": 0.2, "screening": -0.02}, "alignment_and_images_included_in_r²SCAN_eV": 0.22, "reference_sites_in_r²SCAN": [{"neighbours": "6 O at 1.90 Å", "Bader_charge_e": 2.52}]}], "structure_in_r²SCAN": {"shape": "One Mg lies on a 6-fold site of Al, with 5 O at 1.93 to 1.99 Å. One N lies between the sites, with 2 O at 1.46 to 1.51 Å, 1 Al at 1.84 Å and 2 La at 2.42 to 2.66 Å. A 6-fold site of O is empty, 1.98 Å from the Mg and 1.32 Å from the N. Those two atoms are 3.08 Å apart. Of the host's other atoms, these have drawn apart: O–Al from 1.90 to 2.53 Å.", "largest_force_eV_per_Å": 0.03, "triplet_above_the_closed_shell_at_this_structure_and_k_point_eV": 3.86, "nearest_and_most_shifted_atoms": {"columns": "atom, x, y and z (Å from the defect's middle), Bader charge (e), and initial-state shift (eV; Al 2p, La 3d, Mg 2p, N 1s and O 1s) from its own site in the perfect crystal, or for one of the defect's own atoms from its reference", "rows": ["Mg1 1.138 0.387 -1.157 +1.65 +0.76", "N2 -0.780 -0.110 1.198 -0.45 +6.08", "O3 -1.813 0.428 2.080 -1.00 +2.77", "O4 -0.293 -1.346 1.907 -0.99 +2.83", "Al5 -1.953 -1.485 0.881 +2.47 +0.20", "O6 2.556 0.990 -2.311 -1.52 -0.05", "O7 2.308 -0.617 0.065 -1.52 +0.02", "O8 1.238 1.962 0.024 -1.52 -0.11", "O9 -0.348 1.256 -2.120 -1.52 +0.09", "O10 0.761 -1.291 -2.153 -1.52 +0.07", "La11 1.308 0.497 2.252 +2.12 -0.43", "O12 -1.341 -2.750 -0.128 -1.58 +0.75", "La13 -1.635 2.060 -0.089 +2.15 +0.34", "O14 -3.096 -0.647 -0.137 -1.58 +0.62", "La15 -1.671 -1.207 -2.362 +2.14 +0.16", "O16 -0.225 2.602 2.153 -1.56 +0.13", "O17 -2.904 -2.197 2.132 -1.58 +0.72", "O18 -0.376 -3.300 4.218 -1.55 +0.44", "O19 0.851 -4.169 2.091 -1.55 +0.42"]}, "references": {"Mg_Al(-1)": "One Mg lies on a 6-fold site of Al, with 6 O at 2.00 Å.", "N_O(-1)": "One N lies on a 6-fold site of O, with 2 Al at 1.90 Å and 4 La at 2.46 to 2.76 Å."}, "primitive_cell_Å": ["-2.6844 1.5498 4.3704", "-2.6844 -1.5498 -4.3704", "0.0000 -3.0997 4.3704"], "supercell_matrix": [[-1, 1, -1], [-1, 1, 3], [3, 1, -1]], "nearest_image_Å": 13.1}, "run_times": ["r²SCAN relaxation in VASP, with core levels and a triplet's single point, 3 runs (160 atoms): 1,467 to 1,905 s each on 16 vCPUs (AMD EPYC).", "r²SCAN relaxation of the perfect cell in VASP, with core levels (160 atoms): 335 s on 16 vCPUs (Intel Xeon).", "r²SCAN single point in VASP, and its Bader charges in critic2, 4 runs (160 atoms): 338 to 2,756 s each on 16 vCPUs (AMD EPYC, Intel Xeon).", "r²SCAN single points without a core hole and with each, in VASP, from a semilocal warm-up, 5 runs (160 atoms): 584 to 3,067 s each on 16 vCPUs (AMD EPYC, Intel Xeon).", "HSE06 single point without a core hole, in VASP, from a semilocal warm-up, 4 runs (160 atoms): 1,939 to 2,223 s each on 16 vCPUs (AMD EPYC).", "HSE06 single point with a core hole, in VASP, from a semilocal warm-up, 7 runs (160 atoms): 1,308 to 2,746 s each on 16 vCPUs (AMD EPYC, Intel Xeon).", "PBEsol single points without a core hole and with each, in VASP, from a semilocal warm-up, 5 runs (160 atoms): 331 to 694 s each on 16 vCPUs (AMD EPYC).", "PBEsol single point without a core hole, in VASP, from a semilocal warm-up (160 atoms): 353 s on 16 vCPUs (AMD EPYC)."]}